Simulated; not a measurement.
{"formula": "Mn2Am2O7", "space_group": "Fd-3m", "property": "Bader charges", "method": {"name": "r²SCAN+U (U = 1.7 eV on Mn), with Bader's analysis of the density", "program": "our DFT code", "known_error": "In our tests on over 100 crystals, our DFT code's and VASP's mean charges of an element differed by 0.01 e in the median, and by about 0.3 e at most, in perchlorates, where our DFT code's match a calculation with all the electrons."}, "notes": ["Sites are numbered by element in the order of the structure's list, and are given only where an element's atoms differ by 0.05 e or more.", "A Bader charge is not an oxidation state: in a salt it's usually smaller, and in an alloy it also counts how the atoms share the space.", "Our own script averages the atoms' charges, and gives any maximum of the density on a bond between two like atoms of a non-metal or metalloid to those atoms.", "Electrons between the atoms, as in an electride, count as an atom's unless the density has a maximum there.", "The values leave out spin–orbit coupling.", "The remaining notes are on the crystal's structure and ground state.", "Nearly all the compounds of Am from which the hull is built are copies of like elements' compounds, so a missing competing phase is likelier than usual.", "A partly filled 5f shell has several states in r²SCAN, and a calculation can end in one that is up to 0.1 eV per atom above the lowest, with another gap and another ranking of the magnetic orders. In our tests against measurement, r²SCAN bound trivalent americium too weakly, by about 0.8 eV for each Am atom, and tetravalent by 0.4. So it can make americium divalent where it really isn't.", "The ground state's moments on americium are the spins alone, without the orbital moments that spin–orbit coupling brings. In trivalent americium, the usual kind, the orbital moment cancels the spin, so americium may really have no moment.", "r²SCAN puts the filled 5f levels of americium too high and the empty ones too low, which can close a gap, and then makes its magnetic order unreliable.", "r²SCAN+U can choose the wrong magnetic order, or give one to a crystal that really has none."], "caution": "The crystal's structure or ground state is in some doubt; see the notes after the results.", "values": {"mean_charges_e": {"Mn": 1.94, "Am": 2.19, "O": -1.18}, "charges_of_unlike_sites_e": {"O1": -1.24, "O2": -1.17}, "mean_basin_volumes_Å3": {"Mn": 7.5, "Am": 15.9, "O": 11.9}}, "structure": {"origin_choice": 2, "cell": {"a": 10.127}, "sites": [["Mn", "16c", 0, 0, 0], ["Am", "16d", 0.5, 0.5, 0.5], ["O", "8b", 0.375, 0.375, 0.375], ["O", "48f", 0.332, 0.125, 0.125]], "relaxed_in": "r²SCAN+U (U = 1.7 eV on Mn)", "starting_structure": "a guess, made by putting other elements into another crystal's structure, with its cell estimated from like compounds, by learned potentials and a fit to DFT's volumes"}, "ground_state": {"method": "r²SCAN+U", "program": "our DFT code", "energy_above_hull_meV_per_atom": 46, "magnetic_order": "ferromagnetic"}, "notes_on_the_results": {"notes": ["The remaining notes are on the crystal's structure and ground state.", "The Mn ions lie on a symmetry axis and, by a rough count from the net moment, may have their d level partly filled, and no run started from a Jahn–Teller distortion that alternates from ion to ion. So r²SCAN+U could have missed a gap that needs such a distortion, or an order of the orbitals or charges.", "The crystal comes out as a metal with its U, which suits insulators: a U favours moments, and an order of charges or orbitals that would open a gap can be missed."]}, "run_times": {"this_property": ["Our DFT code, r²SCAN+U single point with Bader charges (22 atoms, 7×7×7 k-mesh, spin-polarised): 17 s on 16 vCPUs (AMD EPYC)."]}}